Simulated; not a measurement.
{"formula": "In3GaO6", "space_group": "Cmc2_1", "property": "spin–orbit splittings at the band edges", "method": {"name": "r²SCAN with spin–orbit coupling", "program": "dft", "known_error": "In our tests on 11 semiconductors with no atom heavier than tellurium, r²SCAN's split-off energies were typically 5% under the measured ones (in Carrier and Wei, arXiv:cond-mat/0403409), while its gaps are usually too narrow, and its spin splittings have had only one test against measurement (Sakano et al., arXiv:1205.3005)."}, "notes": ["The bands, and so the gap, were made self-consistent with spin–orbit coupling, with no atom moved.", "The remaining notes are on the crystal's structure and ground state.", "The gap of an oxide of Zn, Cd, In or tetravalent Sn in r²SCAN is often half the real one."], "caution": "The crystal's structure or ground state is in some doubt; see the notes after the results.", "structure": {"cell": {"a": 8.538, "b": 10.866, "c": 5.226}, "sites": [["In", "4a", 0, 0.1008, 0], ["In", "8b", 0.1937, 0.3929, 0.0565], ["Ga", "4a", 0, 0.3061, 0.5945], ["O", "4a", 0, 0.2938, 0.2469], ["O", "4a", 0, 0.4512, 0.7831], ["O", "8b", 0.1588, 0.2278, 0.7785], ["O", "8b", 0.1634, 0.0256, 0.2713]], "relaxed_in": "r²SCAN", "starting_structure": "a calculated one from the Alexandria database"}, "values": {"r²SCAN_gap_without_the_coupling_eV": 1.31, "r²SCAN_gap_with_the_coupling_eV": 1.32, "valence_top_at": "Γ", "conduction_bottom_at": "Γ", "valence_spin_splitting_meV": 0, "valence_spin_splitting_coefficient_α_eV_Å": "under 0.05", "conduction_spin_splitting_meV": 0, "conduction_spin_splitting_coefficient_α_eV_Å": "under 0.05"}, "ground_state": {"method": "r²SCAN", "program": "dft", "energy_above_hull_meV_per_atom": 83, "magnetic_order": "none"}, "notes_on_the_results": {"notes": ["Without the coupling, neither edge is a threefold level that lies clear of the other bands, so no split-off energy is given.", "Spins at the valence edge: the band's two branches lie within 1 meV of each other. Near Γ they have no splitting that is linear in k, or one with a coefficient under 0.05 eV Å.", "Spins at the conduction edge: the band's two branches lie within 1 meV of each other. Near Γ they have no splitting that is linear in k, or one with a coefficient under 0.05 eV Å.", "The remaining notes are on the crystal's structure and ground state.", "Another structure of this formula, one from Alexandria in space group R-3, lies 64 meV per atom below the crystal."]}, "run_times": {"this_property": ["r²SCAN+SOC single point with band energies (20 atoms, 48 k-points, with a search for the band edges over many further k-points): 50 s on 16 vCPUs (AMD EPYC)."]}}